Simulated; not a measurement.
{"formula": "Y2MgIr2", "space_group": "Immm", "property": "electric field gradients and quadrupole couplings", "method": {"name": "r²SCAN", "program": "dft", "known_error": "These runs use's own PAW data, which differ from the ground state's."}, "notes": ["The gradients are for atoms at rest. Vzz is the tensor's principal value of largest size. A coupling is the size of eQVzz/h, for the isotope's tabulated quadrupole moment Q (Stone, IAEA, INDC(NDS)-0833, 2021).", "Spin–orbit coupling is left out, which can move the gradients at and beside Ir. In our tests it moved some heavy elements' by next to nothing, and Bi's in Bi₂Se₃ by over half."], "caution": "Some of these results are doubtful; see the notes after them.", "values": {"sites": {"Y": {"Vzz_1e21_V_per_m2": -6.25, "asymmetry": 0.23}, "Mg": {"Vzz_1e21_V_per_m2": 3.5, "asymmetry": 0.53, "isotope": "25Mg", "quadrupole_coupling_size_MHz": 16.9, "highest_NQR_line_MHz": 4.82}, "Ir": {"Vzz_1e21_V_per_m2": -31.2, "asymmetry": 0.29, "Vzz_axis": "along b (towards a neighbouring Ir)", "isotope": "191Ir", "quadrupole_coupling_size_MHz": 615, "highest_NQR_line_MHz": 312}}}, "structure": {"cell": {"a": 4.253, "b": 5.917, "c": 8.297}, "sites": [["Y", "4i", 0, 0, 0.2954], ["Mg", "2b", 0, 0.5, 0.5], ["Ir", "4g", 0, 0.2776, 0]], "relaxed_in": "r²SCAN", "starting_structure": "a calculated one from the Alexandria database"}, "ground_state": {"method": "r²SCAN", "program": "dft", "energy_above_hull_meV_per_atom": 0, "magnetic_order": "none"}, "notes_on_the_results": {"notes": ["By Löwdin's projections in the DFT code, Ir's d orbitals hold 8.30 electrons, and dxy + dx²−y² − (dxz + dyz)/2 − dz² is +0.13, with z along the axis of Vzz. These counts move charge from anions to cations, so they compare only between sites with like neighbours, and to about 0.03 electron. A positive imbalance makes Vzz more positive, but uneven p orbitals, which aren't counted, often outweigh it.", "The gradient at Ir is less sure than the known error says.", "At Y and Mg, a coarser mesh of k-points may change the gradient by up to a quarter, or by 0.04 × 10²¹ V/m² where it is small."]}, "run_times": {"this_property": ["r²SCAN single point with electric field gradients (5 atoms, 4,000 k-points): 75 s on 4 vCPUs (Intel Xeon).", "r²SCAN single point with electric field gradients on a coarser k-mesh as a check (5 atoms, 1,944 k-points): 50 s on 4 vCPUs (Intel Xeon).", "r²SCAN single point (5 atoms, 864 k-points): 18 s on 4 vCPUs (AMD EPYC).", "Together these used 9.5 vCPU-minutes."]}}